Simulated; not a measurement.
{"formula": "NaBaP3O9·3H2O", "space_group": "P-1", "property": "electric field gradients and quadrupole couplings", "method": {"name": "r²SCAN", "program": "dft", "known_error": "In our tests on 74 crystals, 83 quadrupole couplings of various elements lay typically 10% from the measured ones, and within 25% four times in five, though small ones can be far off."}, "notes": ["The gradients are for atoms at rest. Vzz is the tensor's principal value of largest size. A coupling is the size of eQVzz/h, for the isotope's tabulated quadrupole moment Q (Stone, IAEA, INDC(NDS)-0833, 2021). A site's number counts its element's sites in the structure's order.", "Our tests had no ²H. Where water or a CH₃, NH₃ or NH₄ group turns, a measured coupling is an average, and can be far smaller.", "The remaining notes are on the crystal's structure and ground state.", "The gap in r²SCAN is typically 20 to 30% too narrow, by our tests."], "caution": "Some of these results are doubtful; see the notes after them.", "structure": {"cell": {"a": 7.011, "b": 8.984, "c": 9.997, "alpha": 63.15, "beta": 83.9, "gamma": 75.66}, "sites": [["Na", "2i", 0.2077, 0.3706, 0.1281], ["Ba", "2i", 0.0452, 0.2412, 0.8018], ["H", "2i", 0.2107, 0.3336, 0.4665], ["H", "2i", 0.2921, 0.9723, 0.3459], ["H", "2i", 0.2738, 1.0149, 0.1358], ["H", "2i", 0.3258, 0.9124, 0.0387], ["H", "2i", 0.3962, 0.3586, 0.5156], ["H", "2i", 0.4841, 0.036, 0.2701], ["P", "2i", 0.1489, 0.6969, 0.5845], ["P", "2i", 0.2135, 0.7753, 0.8237], ["P", "2i", 0.456, 0.4738, 0.8023], ["O", "2i", 0.0043, 0.4029, 0.3364], ["O", "2i", 0.0675, 0.6907, 0.9335], ["O", "2i", 0.1455, 0.7923, 0.419], ["O", "2i", 0.1527, 0.8259, 0.6546], ["O", "2i", 0.2189, 0.9817, 0.0691], ["O", "2i", 0.2654, 0.927, 0.8206], ["O", "2i", 0.2908, 0.2991, 0.5542], ["O", "2i", 0.3276, 0.577, 0.2077], ["O", "2i", 0.3407, 0.0671, 0.2664], ["O", "2i", 0.3384, 0.3476, 0.9003], ["O", "2i", 0.3666, 0.5712, 0.633], ["O", "2i", 0.4176, 0.6336, 0.8445]], "relaxed_in": "r²SCAN", "starting_structure": "a measured one from the Crystallography Open Database"}, "values": {"sites": {"Na": {"Vzz_1e21_V_per_m2": -0.32, "asymmetry": 0.16, "Vzz_axis": "at 56° to its shortest bond (to O)", "isotope": "23Na", "quadrupole_coupling_size_MHz": 0.8, "highest_NQR_line_MHz": 0.402}, "Ba": {"Vzz_1e21_V_per_m2": -3.79, "asymmetry": 0.4, "isotope": "137Ba", "quadrupole_coupling_size_MHz": 21.6, "highest_NQR_line_MHz": 11.1}, "H1": {"Vzz_1e21_V_per_m2": 3.6, "asymmetry": 0.14, "isotope": "2H", "quadrupole_coupling_size_MHz": 0.249, "highest_NQR_line_MHz": 0.196}, "H2": {"Vzz_1e21_V_per_m2": 3.79, "asymmetry": 0.11, "isotope": "2H", "quadrupole_coupling_size_MHz": 0.262, "highest_NQR_line_MHz": 0.203}, "H3": {"Vzz_1e21_V_per_m2": 3.13, "asymmetry": 0.14, "isotope": "2H", "quadrupole_coupling_size_MHz": 0.216, "highest_NQR_line_MHz": 0.17}, "H4": {"Vzz_1e21_V_per_m2": 4.19, "asymmetry": 0.09, "isotope": "2H", "quadrupole_coupling_size_MHz": 0.29, "highest_NQR_line_MHz": 0.224}, "H5": {"Vzz_1e21_V_per_m2": 4.27, "asymmetry": 0.11, "isotope": "2H", "quadrupole_coupling_size_MHz": 0.295, "highest_NQR_line_MHz": 0.23}, "H6": {"Vzz_1e21_V_per_m2": 3.72, "asymmetry": 0.09, "isotope": "2H", "quadrupole_coupling_size_MHz": 0.257, "highest_NQR_line_MHz": 0.198}, "P1": {"Vzz_1e21_V_per_m2": -7.97, "asymmetry": 0.69}, "P2": {"Vzz_1e21_V_per_m2": -8.14, "asymmetry": 0.69}, "P3": {"Vzz_1e21_V_per_m2": -8.56, "asymmetry": 0.67}, "O1": {"Vzz_1e21_V_per_m2": 7.75, "asymmetry": 0.09, "isotope": "17O", "quadrupole_coupling_size_MHz": 4.8, "highest_NQR_line_MHz": 1.44}, "O2": {"Vzz_1e21_V_per_m2": 7.99, "asymmetry": 0.03, "isotope": "17O", "quadrupole_coupling_size_MHz": 4.94, "highest_NQR_line_MHz": 1.48}, "O3": {"Vzz_1e21_V_per_m2": 7.62, "asymmetry": 0.14, "isotope": "17O", "quadrupole_coupling_size_MHz": 4.72, "highest_NQR_line_MHz": 1.41}, "O4": {"Vzz_1e21_V_per_m2": 12.7, "asymmetry": 0.56, "isotope": "17O", "quadrupole_coupling_size_MHz": 7.85, "highest_NQR_line_MHz": 2.23}, "O5": {"Vzz_1e21_V_per_m2": -13.7, "asymmetry": 0.85, "isotope": "17O", "quadrupole_coupling_size_MHz": 8.47, "highest_NQR_line_MHz": 2.3}, "O6": {"Vzz_1e21_V_per_m2": 7.9, "asymmetry": 0.21, "isotope": "17O", "quadrupole_coupling_size_MHz": 4.89, "highest_NQR_line_MHz": 1.45}, "O7": {"Vzz_1e21_V_per_m2": -14.6, "asymmetry": 0.8, "isotope": "17O", "quadrupole_coupling_size_MHz": 9.05, "highest_NQR_line_MHz": 2.47}, "O8": {"Vzz_1e21_V_per_m2": 7.81, "asymmetry": 0.22, "isotope": "17O", "quadrupole_coupling_size_MHz": 4.84, "highest_NQR_line_MHz": 1.44}, "O9": {"Vzz_1e21_V_per_m2": -13.2, "asymmetry": 0.9, "isotope": "17O", "quadrupole_coupling_size_MHz": 8.16, "highest_NQR_line_MHz": 2.19}, "O10": {"Vzz_1e21_V_per_m2": 7.53, "asymmetry": 0.17, "isotope": "17O", "quadrupole_coupling_size_MHz": 4.66, "highest_NQR_line_MHz": 1.39}, "O11": {"Vzz_1e21_V_per_m2": 12.2, "asymmetry": 0.67, "isotope": "17O", "quadrupole_coupling_size_MHz": 7.55, "highest_NQR_line_MHz": 2.11}, "O12": {"Vzz_1e21_V_per_m2": 12.3, "asymmetry": 0.64, "isotope": "17O", "quadrupole_coupling_size_MHz": 7.58, "highest_NQR_line_MHz": 2.13}}}, "ground_state": {"method": "r²SCAN", "program": "dft", "energy_above_hull_meV_per_atom": 35, "magnetic_order": "none"}, "notes_on_the_results": {"notes": ["Where the asymmetry is near 1, Vzz's sign and axis say little."]}, "run_times": {"this_property": ["r²SCAN single point with electric field gradients (46 atoms, 80 k-points): 29 s on 16 vCPUs (AMD EPYC)."]}}